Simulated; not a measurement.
{"formula": "MgIn2VF6", "space_group": "Fm-3m", "property": "lattice thermal conductivity", "of": {"temperature_K": 300}, "method": {"name": "the phonons' Boltzmann equation with three-phonon, four-phonon and isotope scattering but none by spins, and wave-like tunnelling between branches, on forces from r²SCAN+U", "program": "The DFT code, phono3py 4.13 and FourPhonon 1.3, with our own scripts for the force constants", "known_error": "In our tests near 300 K, some in PBEsol, crystals that were too anharmonic for this method or had imaginary modes came out at 0.3 to 4 times the measured value."}, "notes": ["The crystal is taken as perfectly ordered, and any mixing of its elements on one kind of site, as in a solid solution, would usually lower the conductivity, and greatly if their masses differ widely.", "The forces are those of the ferromagnetic state that was calculated, at 0 K. Heat that the spins carry is left out, and so is their scattering of phonons. That scattering would lower the lattice's part, above all where the spins are disordered. In our test at 300 K, MnF₂, MnO and MnTe, and NiO and Fe₂O₃ with a U, came out at 0.7 to 1.4 times their measured conductivities, but Cr₂O₃ at 3.4 times.", "Wavevectors q are in the reciprocal axes of the conventional cell.", "The remaining notes are on the crystal's structure and ground state.", "In our tests on five chlorides and bromides, the gap in r²SCAN with a U was up to 1.5 eV too narrow. We have tested no fluoride, whose gap may be several eV too narrow.", "r²SCAN+U can choose the wrong magnetic order, or give one to a crystal that really has none."], "caution": "Some of these results are doubtful; see the notes after them.", "values": {"conductivity_W_per_m_K": null}, "structure": {"cell": {"a": 8.254}, "sites": [["Mg", "4a", 0, 0, 0], ["In", "8c", 0.25, 0.25, 0.25], ["V", "4b", 0.5, 0.5, 0.5], ["F", "24e", 0.244, 0, 0]], "relaxed_in": "r²SCAN+U (U = 1 eV on V)", "starting_structure": "a calculated one from the Alexandria database"}, "ground_state": {"method": "r²SCAN+U", "program": "dft", "energy_above_hull_meV_per_atom": 76, "magnetic_order": "ferromagnetic", "kind_of_order_is_decided_in_this_method": false}, "notes_on_the_results": {"notes": ["The conductivity isn't settled, since at 300 K the calculated widths of its phonons are on average 12.1% of their frequencies, and we trust this perturbation theory only up to 8%. Without four-phonon scattering, whose calculated rates are unsure once they are so high, the mean width would be 4.6%. The fitted force constants give no imaginary phonon.", "The solution itself came to 1.19 W/(m K), as a mean over directions. That and the figures below may be far off, and count as no values. In our tests, crystals that were too anharmonic mostly came out at 0.4 to 0.9 times their measured conductivities, but CuI at 4 times. The force constants were fitted to the forces in 52 randomly displaced supercells, with Born charges found by perturbation theory with PBEsol+U, on the crystal as relaxed in that, with a U of 2.4 eV on V.", "The heat capacity is 2.65 MJ/(m³ K). In displacements as large as classical thermal motion's, the cubic forces are 22% of the harmonic ones. The strongest bonds set that figure, which says little of a loosely held atom. Over all the modes, most of which carry little heat, the phonons' widths are on average 12.1% of their frequencies, and would be 4.6% without four-phonon scattering. Four-phonon collisions make 40% of the scattering of those that carry the heat.", "Half of the heat is carried by phonons below 159 cm⁻¹, and nine tenths below 335, in a spectrum that reaches 481. Half is carried by free paths of over 1.0 nm, in modes that hold 10% of the heat capacity. Half is carried by phonons that are faster than 2.0 km/s, and half by those that live longer than 0.52 ps. These medians follow whichever modes still carry the heat, so more scattering can raise them.", "By frequency, in steps of 50 cm⁻¹ from zero, the shares of the heat are 13, 17, 16, 14, 12, 6, 15 and 4%, with 2% above 400. By branch, counted from the lowest at each wavevector, the first 6 carry 4, 5, 3, 1, 3 and 4%, and the other 24 together 80%.", "These are the 8 modes with the largest shares of the heat on this mesh of 729 wavevectors, each with its number of equivalent wavevectors, its frequency, speed and lifetime, and their joint share: branch 3 at q = (1/9, 1/9, 1/9), ×8, 36 cm⁻¹, 4.3 km/s, 1.6 ps, 2.5%; branch 1 at q = (1/9, 1/9, 1/9), ×8, 19 cm⁻¹, 2.0 km/s, 5.7 ps, 1.9%; branch 2 at q = (1/9, 1/9, 1/9), ×8, 19 cm⁻¹, 2.0 km/s, 5.7 ps, 1.9%; branch 22 at q = (5/9, 1/3, 1/9), ×48, 296 cm⁻¹, 2.7 km/s, 0.61 ps, 1.1%; branch 23 at q = (2/3, 4/9, 2/9), ×48, 322 cm⁻¹, 3.0 km/s, 0.46 ps, 1.1%; branch 2 at q = (2/9, 0, 0), ×6, 19 cm⁻¹, 1.9 km/s, 5.3 ps, 1.0%; branch 1 at q = (2/9, 0, 0), ×6, 19 cm⁻¹, 1.9 km/s, 5.3 ps, 1.0%; branch 8 at q = (1/3, 1/9, 1/9), ×24, 65 cm⁻¹, 2.9 km/s, 0.70 ps, 1.0%. The modes nearest Γ also stand for the longer waves that the mesh misses, so their shares, and those of the lowest frequencies, depend on the mesh. The four-phonon rates are sampled at random, so the lifetime and share of a mode that is scattered mostly that way can be far off.", "It would be 66% higher without four-phonon scattering, 1% higher with one isotope of each element, and the same by relaxation times, which treat every collision as resisting the flow. Tunnelling between modes gives 39% of it, or 0.46 W/(m K), which is left out of the shares of the heat above. Our own correction for the longest sound waves, which phono3py's mesh samples poorly, gives 2% of the conductivity. In grains of 100 nm, whose walls scatter every phonon, it is 1.17 W/(m K), or 98% as much. That includes 0.46 W/(m K) of tunnelling, which was calculated again with the walls' scattering added to the modes' widths. Of the heat in those grains, tunnelling aside, half is carried below 161 cm⁻¹ and nine tenths below 335, and the lowest three branches carry 12%. Tunnelling isn't calculated again for the mean values without four-phonon scattering and with one isotope of each element, but is held at 0.46 W/(m K).", "By the fitted force constants, the lowest optical mode at Γ is 42 cm⁻¹, with 47% of its kinetic energy on F and 43% on In; and the lowest mode of the waves that double the cell, at X, is 35 cm⁻¹, moving the atoms mostly across the wavevector, with 99% of its kinetic energy on In. Under 40 cm⁻¹ the fit can be off by tens of cm⁻¹, and can hide a weak instability. A mode can be low because its atoms are heavy, so these shares needn't show which atom is held most loosely.", "At 300 K its phonons are strongly damped. Heat then also shifts their frequencies, which is left out, and can change the value by a third or more.", "A separate calculation of its harmonic spectrum, by frozen waves, found no imaginary mode at its own wavevectors.", "The remaining notes are on the crystal's structure and ground state.", "The magnetic order is undecided, since the lowest states are too close to rank with confidence.", "The gap depends on the order: in r²SCAN+U and on the same k-points, another state, with opposed spins and no net moment, has a gap that is 0.07 eV wider."]}, "run_times": {"this_property": ["Drawing of randomly displaced supercells: 1 s on 4 vCPUs (AMD EPYC).", "r²SCAN+U single point, 56 runs (spin-polarised): from 12 s (40 atoms, 9 k-points) to 27 s (50 atoms, 16 k-points) on 16 vCPUs (AMD EPYC), summing to 17 min.", "PBEsol+U single point (10 atoms, 4×4×4 k-mesh, spin-polarised): 7 s on 4 vCPUs (AMD EPYC).", "PBEsol+U relaxation, 2 runs (10 atoms, spin-polarised): 11 s (4×4×4 k-mesh, 5 steps) and 13 s (7×7×7 k-mesh, 2 steps) on 4 vCPUs (AMD EPYC).", "PBEsol+U single point with band energies, 3 runs (10 atoms, 7×7×7 k-mesh, spin-polarised): from 9 s (bands at 12 k-points) to 12 s (bands at 21 k-points) on 4 vCPUs (AMD EPYC), summing to 33 s.", "PBEsol+U DFPT permittivity and Born charges with their ground state (10 atoms, 6×6×6 k-mesh, further k-points of its own for the field's response, spin-polarised): 17 s on 16 vCPUs (AMD EPYC).", "phono3py and FourPhonon, phonon Boltzmann transport with three-phonon scattering and randomly sampled four-phonon processes, after a fit of force constants to given forces (10 atoms, 729 three-phonon q-points): 43 s on 16 vCPUs (AMD EPYC).", "Together these used 5.0 vCPU-hours."]}}